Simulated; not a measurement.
{"material": "amorphous Fe₇₄B₁₃Sc₁₃", "nominal_atomic_percent": {"B": 13.0, "Fe": 74.0, "Sc": 13.0}, "how_its_cells_were_made": "The learned potential PET-OMat-S 1.0 cooled 4 melts of about 100 atoms (starting temperature 2700 to 3000 K) at 74 to 83 K/ps, with its pressure corrected to DFT's, to 45% of their starting temperature, and then to 300 K in a few ps. VASP, in r²SCAN at one k-point, with collinear spin from a ferromagnetic start, then relaxed each glass's atoms and volume at 0 K. So fast a quench leaves more disorder than a real glass has, and the composition may really crystallise or unmix.", "cell": "Number 3 of 4. One cell's values scatter about the glass's.", "atoms_in_the_cell": {"B": 13, "Fe": 74, "Sc": 13}, "structure": {"method": "A learned potential's quench, relaxed in r²SCAN by VASP.", "cubic_cell_side_angstrom": 10.738, "positions_angstrom": {"B": [[6.49, 6.2, 9.36], [3.4, 0.85, 4.36], [9.45, 5.71, 4.13], [10.19, 4.59, 2.89], [8.39, 3.59, 6.51], [2.39, 10.16, 4.73], [9.87, 6.68, 7.09], [10.29, 5.57, 5.76], [5.3, 3.78, 0.9], [2.55, 4.4, 2.86], [4.91, 8.71, 9.74], [5.63, 3.21, 4.29], [7.57, 9.51, 1.16]], "Fe": [[7.71, 7.62, 1.69], [8.19, 7.25, 4.02], [9.2, 1.9, 0.06], [1.54, 10.41, 8.39], [10.4, 8.51, 8.0], [5.25, 5.16, 5.13], [1.72, 8.98, 6.44], [3.4, 3.0, 4.3], [0.47, 2.24, 1.38], [4.32, 7.23, 3.99], [2.5, 6.41, 2.52], [1.92, 3.04, 10.3], [2.0, 6.88, 0.16], [10.55, 6.52, 9.37], [9.72, 3.77, 4.85], [4.01, 9.92, 3.32], [6.17, 7.39, 5.57], [1.27, 3.9, 6.06], [1.58, 1.48, 5.52], [8.34, 5.24, 2.14], [2.04, 7.81, 4.43], [7.45, 4.44, 4.32], [7.82, 4.59, 8.52], [2.9, 5.36, 4.86], [0.49, 9.71, 4.11], [0.8, 5.6, 4.05], [10.07, 4.17, 10.28], [6.02, 1.87, 0.06], [3.51, 4.96, 0.61], [6.29, 6.3, 3.09], [8.18, 5.71, 6.16], [6.02, 8.06, 7.96], [1.66, 0.88, 3.15], [8.9, 9.64, 4.09], [10.35, 7.69, 5.15], [3.02, 9.17, 10.21], [8.22, 7.02, 8.35], [3.8, 3.72, 6.62], [7.54, 3.69, 0.17], [4.95, 1.64, 5.51], [9.1, 2.87, 2.38], [6.74, 8.18, 10.27], [8.05, 9.55, 8.37], [4.34, 6.73, 9.42], [1.2, 6.48, 6.64], [10.17, 1.24, 3.93], [1.4, 0.59, 10.64], [8.3, 8.37, 6.27], [9.99, 10.69, 9.37], [3.85, 9.17, 7.98], [3.72, 6.89, 6.7], [3.58, 0.89, 9.53], [7.72, 0.03, 10.42], [6.14, 5.61, 0.59], [10.08, 4.53, 7.67], [1.03, 3.2, 3.55], [4.6, 4.65, 2.8], [7.49, 0.95, 1.95], [6.61, 3.23, 2.37], [2.0, 7.71, 8.56], [4.11, 9.07, 5.52], [5.04, 1.72, 7.83], [8.4, 6.07, 10.58], [1.03, 4.68, 1.36], [2.36, 2.25, 7.93], [5.88, 5.73, 7.41], [0.65, 8.87, 10.36], [5.28, 1.28, 3.22], [0.12, 2.24, 8.93], [6.34, 3.48, 6.54], [3.28, 0.33, 6.68], [5.78, 10.48, 9.05], [9.07, 8.5, 10.41], [10.18, 2.35, 6.57]], "Sc": [[7.72, 1.73, 4.69], [9.92, 10.41, 1.6], [5.12, 10.38, 0.9], [2.05, 9.2, 1.94], [6.31, 10.3, 6.45], [10.0, 10.55, 6.43], [2.09, 5.0, 8.67], [3.39, 2.29, 1.55], [4.99, 3.89, 9.23], [4.59, 7.51, 1.32], [7.89, 1.86, 8.35], [6.43, 9.29, 3.48], [10.41, 7.19, 2.04]]}}, "density": {"method": "The volume that VASP's r²SCAN gave after the learned potential's quench.", "known_error": "Against 31 measured amorphous metals it was 3% high on average, and its root-mean-square error in a change was 9%.", "g_per_cm3": 6.51}}